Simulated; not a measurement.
{"formula": "La3AuIn2", "space_group": "P4/mmm", "property": "relaxed structure and formation energy", "method": {"name": "r²SCAN", "program": "dft", "known_error": "On alloys and other crystals with few anions or none in our tests, it missed measured formation enthalpies by 0.05 eV per atom and volumes by 1.5% on average. Its competing phases and elements may have used any of our builds. Put on one zero, their energies agreed within 0.13 meV per atom in nine of ten, but about one magnetic run in fifty ended in another state."}, "notes": ["A learned potential took the relaxation's first steps, and DFT finished it. No distortion of lower symmetry was looked for, except any that an order of spins or orbitals brings, so the crystal may be unstable against one.", "The values with spin–orbit coupling rest on a further run, with no atom moved and the spins started along c. All the others leave it out.", "The hull is built from a list of measured and predicted phases of these elements, in the same method. Most of those were relaxed by a learned potential and then loosely by DFT, which in a few left the potential's cell as it was.", "In our tests the cohesive energies of 22 transition metals missed by 0.4 eV per atom on average, and a compound carries its elements' errors in proportion.", "The states at the Fermi level are averaged over about 0.1 eV.", "A label such as La1 counts that element's sites, in the structure's order.", "The formation energy is relative to double hcp La, fcc Au and tetragonal In.", "Our list of phases has no other structure of this formula, so none was compared."], "caution": "Some of these results are doubtful; see the notes after them.", "structure": {"cell": {"a": 3.74, "c": 12.656}, "sites": [["La", "1a", 0, 0, 0], ["La", "2g", 0, 0, 0.3492], ["Au", "1d", 0.5, 0.5, 0.5], ["In", "2h", 0.5, 0.5, 0.1754]], "relaxed_in": "r²SCAN", "before_relaxation": {"source": "a calculated one from the Alexandria database", "space_group": "P4/mmm", "cell": {"a": 3.745, "c": 12.647}, "sites": [["La", "1a", 0, 0, 0], ["La", "2g", 0, 0, 0.3499], ["Au", "1d", 0.5, 0.5, 0.5], ["In", "2h", 0.5, 0.5, 0.175]]}}, "values": {"formation_energy_eV_per_atom": -0.7, "energy_above_hull_meV_per_atom": 40, "cohesive_energy_eV_per_atom": 4.04, "band_gap_eV": 0.0, "states_at_fermi_level_per_eV_per_atom": 0.77, "unenhanced_sommerfeld_coefficient_mJ_per_K2_per_mol_of_atoms": 1.82, "density_g_per_cm3": 7.91, "volume_Å3_per_atom": 29.51, "magnetic_order": "ferromagnetic", "kind_of_order_is_decided_in_this_method": false, "net_moment_μB_per_formula_unit": 0.33, "formation_energy_with_spin_orbit_eV_per_atom": -0.708, "band_gap_with_spin_orbit_eV": 0.0, "states_at_fermi_level_with_spin_orbit_per_eV_per_atom": 0.79, "dimensions_of_bonding": 3, "is_polar": false, "nearest_neighbours_Å": {"La–Au": 3.26, "La–In": 3.44}, "neighbours": {"La1": "8 In at 3.45 Å and 4 La at 3.74 Å [cuboctahedron]", "La2": "4 Au at 3.26 Å, 4 In at 3.44 Å and 5 La (4 at 3.74 and 1 at 3.82 Å)", "Au": "8 La at 3.26 Å", "In": "8 La (4 at 3.44 and 4 at 3.45 Å)"}, "shortest_distances_of_other_pairs_Å": {"Au–Au": 3.74, "In–In": 3.74}, "lowest_mixture_of_other_formulas": [{"formula": "LaIn", "space_group": "I4/mmm", "share_of_atoms": 0.667, "formation_energy_eV_per_atom": -0.66, "structure_is_from": "our own calculations"}, {"formula": "LaAu", "space_group": "Cmcm", "share_of_atoms": 0.333, "formation_energy_eV_per_atom": -0.9, "structure_is_from": "the Materials Project"}], "energy_above_that_mixture_meV_per_atom": 40}, "notes_on_the_results": {"notes": ["The relaxed crystal is itself among the listed phases, one from Alexandria.", "The magnetic order is undecided, since the lowest states are too close to rank with confidence. DFT often gives a metal weak moments that the real one lacks, so this one's may not be real."]}, "run_times": {"relaxation_and_ground_state": ["The learned potential PET-MAD, first guess at the structure, which DFT may not use (6 atoms): 14 s on 4 vCPUs (Intel Xeon).", "r²SCAN single point, 12 runs: from 6 s (6 atoms, 196 k-points, light settings) to 83 s (12 atoms, 100 k-points, spin-polarised, light settings) on 4 vCPUs (AMD EPYC), summing to 4.4 min.", "r²SCAN relaxation, 2 runs (6 atoms): 12 s (484 k-points, 4 steps) and 13 s (196 k-points, spin-polarised, 5 steps) on 16 vCPUs (AMD EPYC).", "r²SCAN single point with band energies (6 atoms, 484 k-points, bands at 141 k-points, spin-polarised): 14 s on 16 vCPUs (AMD EPYC).", "r²SCAN single point with density of states (6 atoms, 128 k-points, 1,024-point k-mesh for the density of states, spin-polarised): 35 s on 4 vCPUs (AMD EPYC).", "r²SCAN+SOC single point with density of states (6 atoms, 128 k-points, 1,024-point k-mesh for the density of states): 24 s on 16 vCPUs (AMD EPYC).", "Together these used 38 vCPU-minutes."]}}